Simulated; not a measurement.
{"material": "amorphous Ta₂O₅", "defect": "Mg in place of Ta", "method": "These results are calculated by density functional theory, in the hybrid HSE06 unless a key names another functional. The film is modelled by 6 periodic cells, with no surface, which were chosen from 8 for a low energy and a wide gap. First the learned potential PET-MAD-S 1.6 quenched them from the melt at about 70 K/ps, with springs to keep hot anions from pairing. r²SCAN then aged each by keeping whichever of over 100 local disturbances lowered it, and r²SCAN+rVV10 relaxed it to zero stress. Plain r²SCAN then relaxed its atoms once more. Each site is a random Ta atom of a cell. The film only relaxes about the defect, and isn't melted or annealed with it, so an impurity that was there during growth may be bonded otherwise. Our plane-wave PAW DFT code relaxed each charge at fixed volume and spin, first in r²SCAN (500 eV) from distorted starts and from the neighbouring charges' structures, and then in HSE06 (450 eV) from the best of those, at Γ. Spin–orbit coupling and zero-point motion are left out. Charged cells have Kumagai and Oba's correction, and vertical levels that of Gake et al., both in our own code, with the film's dielectric constants from perturbation theory in r²SCAN, at Γ in one to three of its cells.", "known_error": "In our tests, mostly on vacancies, H and main-group guests in oxides and nitrides, a site's thermodynamic level in HSE06 moved by 0.05 eV in VASP at the same structures (root mean square), by 0.2 in a cell four times as large, and by 0.2 with 60% more starts, which moved a mean of six sites by 0.1. Most hardly moved, and a few by 1 eV or more. Those starts moved HSE06's vertical levels by 0.4 eV, and formation energies in both HSE06 and r²SCAN by 0.2, apart from two sites in Si₃N₄. Where we compared them, HSE06's gaps of such cells lay from about 1.5 eV under measured ones (SiO₂ and AlN) to about 1 over (Nb₂O₅), so whether a level near an edge is in a real film's gap isn't settled.", "check_against_measurements": "In HSE06, eleven vertical levels in amorphous oxides were 0.9 eV from measured absorption, photoemission and detrapping energies (root mean square), which misses our bar of 0.6, though an absorption also has the attraction that these leave out. The error in a change was 1.2 eV, against 2.1 for predicting none. HSE06's thermodynamic levels in two silicate glasses failed against redox potentials in melts: under 80% of pairs were in order, and changes were worse than predicting none. A melt compensates each charge and these cells don't, and the errors follow the defect's charge, by about 1 eV for each unit.", "definitions": "A level is the Fermi level at which two relaxed charges are equal in energy, whatever barrier lies between them. A vertical level keeps the atoms of its first charge, and has no attraction between electron and hole. Each method's edges are its own highest filled and lowest empty levels of the same cell with nothing added. They can be tail states, and they and the film's own traps can lie on the miscoordinated atoms that a fast quench leaves. U is the level at which a charge gains an electron less that at which it loses one. It is given only at sites where every carrier is on or beside the defect, and the spin on the Mg changes in both steps with no bond between anions made or broken, so its mean needn't be the difference of the mean levels. A carrier counts as spread if under about half of it lies in a sphere of 15 atoms' volume. So small a cell can't hold a shallow, hydrogen-like state. A state with no unpaired electron is spin-restricted. Each method has its own state of each charge, which is the lowest that it found, except that one with a spread carrier has to be 0.7 eV lower to count, and one with a carrier trapped elsewhere 0.5 eV. Charges that weren't tried can be lower, as the film itself can trap further carriers. A bond is any contact within 0.45 Å of the covalent radii's sum that no third atom bridges at over 80°. Formation energies have the Fermi level at the method's own valence edge, and exchange atoms with hcp Mg and bcc Ta. They leave out what the glass itself gained, where undoing the defect shows a gain. If the Mg held all the change, its formal valence would be the charge plus 5. An atom's spin or share is that in its Voronoi cell.", "charges_tried": ["−1", "−2", "−3"], "site": "2 of 6", "place_angstrom": [2.77, 3.79, 5.21], "bonds_of_the_Ta_that_was_there_in_r2scan": "O at 1.93, O at 1.98, O at 1.98, O at 2.02, O at 2.07, O at 2.07, O at 2.30 Å", "the_host_cells_atoms_by_number_of_bonds_in_r2scan": {"O": {"2": 39, "3": 36}, "Ta": {"5": 3, "6": 19, "7": 7, "8": 1}}, "structure_before_relaxing_made_from_the_r2scan_host": {"lattice_angstrom": [[10.972, 0.326, 0.178], [0.326, 10.692, 0.306], [0.178, 0.302, 11.403]], "positions_angstrom": {"O1": [9.12, 1.11, 5.41], "O2": [6.64, 9.66, 9.04], "O3": [6.94, 6.23, 7.43], "O4": [2.41, 11.3, 6.2], "O5": [-0.69, 6.85, 5.86], "O6": [0.71, 10.57, 8.87], "O7": [4.7, 2.61, 10.35], "O8": [5.0, 7.22, 8.99], "O9": [5.05, 10.96, 4.93], "O10": [4.13, 5.21, 5.41], "O11": [1.78, 2.2, 9.85], "O12": [7.24, 2.14, 0.61], "O13": [6.12, 8.64, 3.87], "O14": [2.3, 6.56, 7.61], "O15": [3.1, 6.68, 10.69], "O16": [1.21, -0.17, 0.06], "O17": [9.2, 5.9, 4.28], "O18": [11.85, 8.94, 10.78], "O19": [10.72, 2.73, 11.84], "O20": [6.11, 3.66, 3.48], "O21": [3.36, 7.73, 4.37], "O22": [10.75, 1.38, 3.61], "O23": [0.74, 7.41, 3.54], "O24": [1.09, 4.45, 0.43], "O25": [10.9, 8.22, 8.24], "O26": [6.83, 5.93, 4.72], "O27": [7.34, 10.65, 6.46], "O28": [9.76, 2.86, 9.66], "O29": [2.49, 4.42, 9.53], "O30": [5.36, 8.13, 11.57], "O31": [5.08, 6.54, 2.51], "O32": [4.83, 9.87, 7.11], "O33": [9.37, 0.71, 1.64], "O34": [8.5, 4.32, 6.14], "O35": [7.92, 8.31, 6.05], "O36": [9.06, 9.84, 4.25], "O37": [0.17, 4.16, 8.31], "O38": [1.68, 2.04, 1.8], "O39": [10.62, 2.53, 6.91], "O40": [9.73, 5.13, 11.0], "O41": [7.64, 4.14, 8.94], "O42": [5.32, 7.67, 6.09], "O43": [-1.21, 10.54, 10.7], "O44": [2.3, 7.06, 1.43], "O45": [9.37, 5.84, 7.84], "O46": [1.03, 5.11, 5.94], "O47": [9.27, 8.24, 10.52], "O48": [0.05, 4.51, 2.79], "O49": [8.17, 2.11, 7.61], "O50": [3.13, 0.96, 8.37], "O51": [4.05, 9.06, 2.14], "O52": [7.53, 6.54, 10.31], "O53": [1.52, 9.93, 2.88], "O54": [2.13, 5.14, 3.78], "O55": [3.35, 3.11, 3.4], "O56": [2.87, 3.1, 7.06], "O57": [10.34, 6.9, 1.13], "O58": [4.72, 1.64, 1.7], "O59": [1.23, 2.74, 4.7], "O60": [5.44, 5.37, 10.97], "O61": [3.26, 9.29, 9.56], "O62": [6.61, 10.23, 1.36], "O63": [3.38, 4.55, 1.39], "O64": [5.05, 10.72, 10.9], "O65": [4.38, 2.5, 5.35], "O66": [4.72, 4.62, 8.47], "O67": [7.19, 1.25, 9.94], "O68": [7.52, 7.62, 1.45], "O69": [7.94, 5.13, 1.75], "O70": [11.21, 10.17, 6.13], "O71": [0.66, 6.06, 9.71], "O72": [6.82, 1.14, 3.43], "O73": [8.72, 3.01, 3.49], "O74": [9.09, 10.19, 8.16], "O75": [5.35, 1.66, 7.69], "Ta76": [2.46, 8.34, 2.86], "Ta77": [4.45, 6.31, 12.17], "Ta78": [7.82, 4.61, 3.48], "Ta79": [5.12, 9.08, 9.89], "Ta80": [0.24, 5.82, 4.24], "Ta81": [0.33, 6.09, 7.58], "Ta82": [5.98, 8.61, 1.94], "Ta83": [0.95, 6.64, -0.04], "Ta84": [8.39, 6.34, 6.15], "Ta85": [1.78, 3.88, 2.24], "Ta86": [0.42, 0.71, 1.55], "Ta87": [5.6, 1.16, 0.05], "Ta88": [11.29, 4.23, 10.46], "Ta89": [8.83, 1.56, -0.27], "Ta90": [9.37, 9.85, 6.15], "Ta91": [8.78, 6.74, 11.74], "Ta92": [8.68, 1.03, 3.46], "Ta93": [0.26, 1.14, 5.36], "Ta94": [10.26, 9.46, 9.58], "Ta95": [5.11, 2.06, 3.51], "Ta96": [3.45, 2.87, 8.94], "Ta97": [7.32, 11.47, 8.37], "Ta98": [3.45, 6.04, 8.92], "Ta99": [6.5, 5.53, 9.11], "Ta100": [6.09, 9.38, 5.7], "Ta101": [3.84, 0.93, 6.44], "Ta102": [4.97, 6.63, 4.59], "Ta103": [2.15, 10.82, 9.91], "Ta104": [9.28, 3.69, 7.79], "Mg105": [2.77, 3.79, 5.21]}}, "gap_in_hse06_ev": 4.84, "gap_in_r2scan_ev": 3.73, "levels": [{"charges": "−1/−2", "above_valence_edge_in_hse06_ev": 2.26, "below_conduction_edge_in_hse06_ev": 2.58, "above_valence_edge_in_r2scan_ev": 1.25, "notes_on_hse06": ["Here the spin changes on the atoms beside the Mg, and hardly on the Mg itself."]}, {"charges": "−2/−3", "above_valence_edge_in_hse06_ev": 1.56, "below_conduction_edge_in_hse06_ev": 3.29, "above_valence_edge_in_r2scan_ev": 0.84, "notes_on_hse06": ["Here the spin changes on the atoms beside the Mg, and hardly on the Mg itself."]}, {"charges": "−1/−3", "above_valence_edge_in_hse06_ev": 1.91, "below_conduction_edge_in_hse06_ev": 2.93, "above_valence_edge_in_r2scan_ev": 1.05}], "vertical_levels": [{"from_charge": "−2", "to_charge": "−3", "above_valence_edge_in_hse06_ev": 3.33, "below_conduction_edge_in_hse06_ev": 1.51}, {"from_charge": "−3", "to_charge": "−2", "above_valence_edge_in_hse06_ev": 0.25, "below_conduction_edge_in_hse06_ev": 4.59}], "states_in_hse06": [{"charge": "−1", "unpaired_electrons": 0, "carriers": "on or beside the defect", "lowest_of_the_charges_tried_at_fermi_levels": "below 1.91 eV", "formation_energy_in_r2scan_ev": 6.82, "correction_included_in_hse06_ev": 0.25, "bonds_of_the_added_Mg": "O at 1.91, O at 2.02, O at 2.04, O at 2.11, O at 2.25 Å", "new_bonds_between_anions": ["O55–O59 at 1.43 Å"], "other_minima": [{"uncorrected_energy_over_this_in_hse06_ev": 0.35, "unpaired_electrons": 0}, {"uncorrected_energy_over_this_in_hse06_ev": 0.97, "unpaired_electrons": 2, "carriers": "some trapped elsewhere in the film"}], "unpaired_electrons_tried_in_either_method": [0, 2], "starts": {"HSE06": 4, "r²SCAN": 24}, "largest_force_ev_per_angstrom": 0.038, "relaxed_positions_of_atoms_that_moved_over_0.15_angstrom": {"O1": [9.13, 0.95, 5.46], "O4": [2.42, 11.43, 6.11], "O5": [-0.92, 7.22, 5.94], "O14": [2.3, 6.36, 7.55], "O22": [10.85, 1.43, 3.74], "O23": [0.65, 7.57, 3.48], "O25": [11.04, 8.24, 8.35], "O35": [7.73, 8.27, 5.97], "O39": [10.69, 2.63, 6.66], "O46": [0.74, 5.26, 5.9], "O49": [8.3, 2.02, 7.62], "O54": [2.08, 5.36, 3.69], "O55": [3.25, 2.93, 3.39], "O56": [3.07, 2.99, 7.09], "O59": [2.06, 2.87, 4.19], "O65": [4.75, 2.51, 5.35], "O70": [11.2, 10.03, 6.22], "Ta90": [9.28, 9.6, 6.11], "Ta93": [0.24, 0.84, 5.42], "Ta101": [3.88, 1.14, 6.38], "Mg105": [2.58, 4.26, 5.59]}}, {"charge": "−2", "unpaired_electrons": 1, "carriers": "on or beside the defect", "formation_energy_in_r2scan_ev": 8.07, "correction_included_in_hse06_ev": 0.58, "bonds_of_the_added_Mg": "O at 1.95, O at 2.02, O at 2.07, O at 2.14, O at 2.19, O at 2.28 Å", "atoms_with_most_spin": [{"atom": "O59", "spin": 0.82, "from_the_added_atom_angstrom": 2.1, "bonds": "Mg at 2.14, Ta at 2.23, Ta at 2.24 Å"}, {"atom": "O55", "spin": 0.12, "from_the_added_atom_angstrom": 2.3, "bonds": "Ta at 1.93, Ta at 2.08, Mg at 2.28 Å"}], "other_minima": [{"uncorrected_energy_over_this_in_hse06_ev": 0.13, "unpaired_electrons": 1, "carriers": "some trapped elsewhere in the film"}, {"uncorrected_energy_over_this_in_hse06_ev": 0.34, "unpaired_electrons": 1}], "unpaired_electrons_tried_in_either_method": [1], "starts": {"HSE06": 3, "r²SCAN": 12}, "largest_force_ev_per_angstrom": 0.05, "relaxed_positions_of_atoms_that_moved_over_0.15_angstrom": {"O4": [2.45, 11.51, 6.01], "O5": [-0.8, 7.14, 5.88], "O9": [4.91, 10.93, 4.84], "O20": [6.13, 3.76, 3.36], "O32": [4.84, 10.03, 7.1], "O39": [10.65, 2.64, 6.71], "O46": [0.81, 5.22, 5.95], "O54": [2.09, 5.3, 3.8], "O55": [3.34, 3.0, 3.58], "O56": [3.13, 2.98, 7.01], "O59": [1.25, 2.87, 4.39], "O65": [5.04, 2.39, 5.47], "O75": [5.4, 1.64, 7.84], "Ta85": [1.8, 3.86, 2.48], "Ta101": [3.91, 1.12, 6.35], "Mg105": [2.64, 4.13, 5.42]}}, {"charge": "−3", "unpaired_electrons": 0, "lowest_of_the_charges_tried_at_fermi_levels": "above 1.91 eV", "formation_energy_in_r2scan_ev": 8.91, "correction_included_in_hse06_ev": 1.05, "bonds_of_the_added_Mg": "O at 1.99, O at 2.01, O at 2.04, O at 2.14, O at 2.20, O at 2.22 Å", "unpaired_electrons_tried_in_either_method": [0], "starts": {"HSE06": 2, "r²SCAN": 8}, "largest_force_ev_per_angstrom": 0.04, "relaxed_positions_of_atoms_that_moved_over_0.15_angstrom": {"O4": [2.45, 11.49, 6.01], "O9": [4.93, 10.89, 4.84], "O20": [6.14, 3.79, 3.37], "O55": [3.38, 3.01, 3.58], "O56": [3.14, 2.95, 6.99], "O59": [1.07, 2.84, 4.38], "O63": [3.33, 4.51, 1.53], "O65": [5.07, 2.35, 5.48], "O75": [5.36, 1.66, 7.88], "Ta85": [1.78, 3.81, 2.52], "Ta93": [0.34, 1.32, 5.21], "Ta95": [5.1, 2.22, 3.59], "Ta101": [3.9, 1.08, 6.34], "Mg105": [2.65, 4.04, 5.38]}}]}